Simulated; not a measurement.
{"formula": "Ti2AlSn3", "space_group": "Amm2", "property": "electric field gradients and quadrupole couplings", "method": {"name": "r²SCAN", "program": "dft", "known_error": "In our tests on 74 crystals, 83 quadrupole couplings of various elements lay typically 10% from the measured ones, and within 25% four times in five, though small ones can be far off."}, "notes": ["The gradients are for atoms at rest. Vzz is the tensor's principal value of largest size. A coupling is the size of eQVzz/h, for the isotope's tabulated quadrupole moment Q (Stone, IAEA, INDC(NDS)-0833, 2021). A site's number counts its element's sites in the structure's order.", "Spin–orbit coupling is left out, which can move the gradients at and beside Sn. In our tests it moved some heavy elements' by next to nothing, and Bi's in Bi₂Se₃ by over half.", "The remaining notes are on the crystal's structure and ground state.", "r²SCAN puts grey tin, the reference for Sn, about 0.1 eV per atom too far below white tin, the metal (against the real difference in Mehl et al., arXiv:2010.07168). So a metal's formation energy can be about 0.1 eV too high for each Sn atom, as our fit to measured intermetallics also finds, with a wide scatter. That changes its energy above the hull only where elemental Sn is a competing phase."], "values": {"sites": {"Ti1": {"Vzz_1e21_V_per_m2": 0.86, "asymmetry": 0.5, "isotope": "49Ti", "quadrupole_coupling_size_MHz": 5.15, "highest_NQR_line_MHz": 1.08}, "Ti2": {"Vzz_1e21_V_per_m2": -0.57, "asymmetry": 0.14, "isotope": "49Ti", "quadrupole_coupling_size_MHz": 3.4, "highest_NQR_line_MHz": 0.726}, "Al": {"Vzz_1e21_V_per_m2": -0.94, "asymmetry": 0.04, "Vzz_axis": "along c", "isotope": "27Al", "quadrupole_coupling_size_MHz": 3.33, "highest_NQR_line_MHz": 0.998}, "Sn1": {"Vzz_1e21_V_per_m2": 21.4, "asymmetry": 0.18}, "Sn2": {"Vzz_1e21_V_per_m2": 22.4, "asymmetry": 0.14}, "Sn3": {"Vzz_1e21_V_per_m2": -0.17, "asymmetry": 0.08}}}, "structure": {"cell": {"a": 4.027, "b": 3.916, "c": 14.99}, "sites": [["Ti", "2a", 0, 0, 0], ["Ti", "2b", 0.5, 0, 0.2052], ["Al", "2a", 0, 0, 0.3512], ["Sn", "2a", 0, 0, 0.6743], ["Sn", "2b", 0.5, 0, 0.5321], ["Sn", "2b", 0.5, 0, 0.854]], "relaxed_in": "r²SCAN", "starting_structure": "a guess, made by putting other elements into another crystal's structure, and relaxing or resizing it with learned potentials"}, "ground_state": {"method": "r²SCAN", "program": "dft", "energy_above_hull_meV_per_atom": 79, "magnetic_order": "none"}, "notes_on_the_results": {"notes": ["By Löwdin's projections, Al's p orbital along the axis of Vzz holds 0.85 electrons, and the two across it 0.69 each on average. These counts move charge from anions to cations, so they compare only between sites with like neighbours, and to about 0.03 electron. In our tests an imbalance of under 0.2 electron followed the gradient poorly.", "At Ti1, Ti2, Sn1, Sn2 and Sn3, a coarser mesh of k-points may change the gradient by up to a quarter, or by 0.04 × 10²¹ V/m² where it is small."]}, "run_times": {"this_property": ["r²SCAN single point with electric field gradients, 2 runs (6 atoms): 13 s (1,728 k-points) and 25 s (3,234 k-points) on 16 vCPUs (AMD EPYC).", "r²SCAN single point (6 atoms, 800 k-points): 37 s on 4 vCPUs (AMD EPYC).", "Together these used 13 vCPU-minutes."]}}